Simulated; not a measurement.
{"formula": "LaCoP", "space_group": "P6_3/mmc", "property": "electric field gradients and quadrupole couplings", "method": {"name": "r²SCAN", "program": "dft", "known_error": "In our tests on 74 crystals, none a known magnet or with a U, 83 quadrupole couplings lay typically 10% from the measured ones, but small ones can be far off, and in four salts with nearly degenerate d orbitals Fe's Mössbauer splittings were mostly 1.6 to 3 times too large."}, "notes": ["The gradients are for atoms at rest. Vzz is the tensor's principal value of largest size. A coupling is the size of eQVzz/h, for the isotope's tabulated quadrupole moment Q (Stone, IAEA, INDC(NDS)-0833, 2021).", "The remaining notes are on the crystal's structure and ground state.", "r²SCAN puts the magnetic metals Cr, Fe and Co too low in energy beside many of their compounds, so one that has been made can seem unstable, most of all where that element is among its competing phases.", "r²SCAN can give a metal moments that are too large, or that the real one lacks, and can choose the wrong order."], "caution": "Some of these results are doubtful; see the notes after them.", "values": {"sites": {"La": {"Vzz_1e21_V_per_m2": -10.1, "asymmetry": 0.0, "isotope": "139La", "quadrupole_coupling_size_MHz": 50.2, "highest_NQR_line_MHz": 10.8}, "Co": {"Vzz_1e21_V_per_m2": 5.02, "asymmetry": 0.0, "Vzz_axis": "along c", "isotope": "59Co", "quadrupole_coupling_size_MHz": 51.0, "highest_NQR_line_MHz": 10.9}, "P": {"Vzz_1e21_V_per_m2": 0.25, "asymmetry": 0.0}}}, "structure": {"cell": {"a": 3.941, "c": 8.519}, "sites": [["La", "2a", 0, 0, 0], ["Co", "2c", "1/3", "2/3", 0.25], ["P", "2d", "1/3", "2/3", 0.75]], "relaxed_in": "r²SCAN", "starting_structure": "a calculated one from the Alexandria database"}, "ground_state": {"method": "r²SCAN", "program": "dft", "energy_above_hull_meV_per_atom": 195, "magnetic_order": "antiferromagnetic", "kind_of_order_is_decided_in_this_method": false}, "notes_on_the_results": {"notes": ["By Löwdin's projections, Co's d orbitals hold 7.93 electrons, and dxy + dx²−y² − (dxz + dyz)/2 − dz² is −0.12, with z along the axis of Vzz. These counts move charge from anions to cations, so they compare only between sites with like neighbours, and to about 0.03 electron. A positive imbalance makes Vzz more positive, but uneven p orbitals, which aren't counted, often outweigh it.", "At La and P, a coarser mesh of k-points may change the gradient by up to a quarter, or by 0.04 × 10²¹ V/m² where it is small.", "The gradients are those of the magnetic state, whose order, uneven filling of the orbitals or slight distortion can give a site a gradient or an asymmetry that the structure's symmetry forbids. Where it makes a site's atoms differ, the largest is given. Vzz runs from −10.1 to −9.5 at La. An NQR line leaves out the hyperfine field of that order, which would split it.", "The remaining notes are on the crystal's structure and ground state.", "Learned potentials relaxed some other structures of this formula and put them higher, and DFT didn't calculate them, so one may still be lower.", "The magnetic order is undecided, since the lowest states are too close to rank with confidence."]}, "run_times": {"this_property": ["r²SCAN single point with electric field gradients, 2 runs (12 atoms, spin-polarised): 58 s (441 k-points) and 59 s (972 k-points) on 16 vCPUs (AMD EPYC).", "r²SCAN single point (12 atoms, 507 k-points, spin-polarised): 42 s on 16 vCPUs (AMD EPYC).", "Together these used 42 vCPU-minutes."]}}